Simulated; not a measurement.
{"formula": "P", "space_group": "P-1", "property": "point defect", "of": {"defect": "interstitial H"}, "method": {"name": "r²SCAN+rVV10 supercell at one k-point, searched from several starting structures in PBEsol, corrected for its size, and set against HSE06's band edges", "program": "VASP 6.6.1, with our DFT code for the band edges and the permittivity, and pydefect 0.10.1 for the correction"}, "notes": ["Charges from +1 to −1 were calculated, in a supercell of 84 atoms whose images lie 12.4 Å apart. There, at one mean-value k-point, away from Γ, VASP relaxed twelve defect structures with PBEsol, and then, with r²SCAN+rVV10, the best at each charge that the defect held. A relaxation stops, often at its first step in the second functional, once it is predicted to gain under 4 meV more in the first or 8 meV in the second, and that gain is counted. One that runs out of steps may have up to 50 meV left. The size correction (after Kumagai and Oba) uses a static permittivity of 6.2 to 10.4 by axis.", "H₂ is taken as no richer than at 1000 K and 1 bar, and all else is at 0 K.", "Only its likeliest places were calculated, so a lower one may have been missed. Only the nearest neighbours are listed, so longer bonds may be left out.", "The remaining notes are on the crystal's structure and ground state.", "The gap in r²SCAN+rVV10 is typically 20 to 30% too narrow, by our tests."], "structure": {"cell": {"a": 7.134, "b": 11.684, "c": 12.376, "alpha": 105.01, "beta": 107.13, "gamma": 96.34}, "sites": [["P", "2i", 0.0042, 0.4296, 0.3366], ["P", "2i", 0.0362, 0.9495, 0.4209], ["P", "2i", 0.0379, 0.1029, 0.3457], ["P", "2i", 0.0369, 0.4732, 0.7955], ["P", "2i", 0.0467, 0.9887, 0.8463], ["P", "2i", 0.0822, 0.4172, 0.0656], ["P", "2i", 0.1193, 0.8342, 0.9082], ["P", "2i", 0.181, 0.2699, 0.1344], ["P", "2i", 0.2305, 0.6585, 0.3328], ["P", "2i", 0.2344, 0.8273, 0.6478], ["P", "2i", 0.2422, 0.7243, 0.7733], ["P", "2i", 0.2506, 0.1858, 0.6565], ["P", "2i", 0.2574, 0.7756, 0.2233], ["P", "2i", 0.2898, 0.3689, 0.3291], ["P", "2i", 0.2981, 0.2406, 0.8481], ["P", "2i", 0.3635, 0.0808, 0.9054], ["P", "2i", 0.3842, 0.6705, 0.089], ["P", "2i", 0.4038, 0.499, 0.129], ["P", "2i", 0.4627, 0.5449, 0.3249], ["P", "2i", 0.4889, 0.9737, 0.7723], ["P", "2i", 0.489, 0.0825, 0.65]], "relaxed_in": "r²SCAN+rVV10", "starting_structure": "a calculated one from the Materials Project"}, "values": {"host_band_gap_eV": 2.34, "stable_charges": [1, -1], "transition_levels": [{"charges": "+1/-1", "above_valence_band_eV": 1.56, "below_conduction_band_eV": 0.78}], "formation_energy_with_fermi_level_at_valence_band_top_eV": {"+1": 0.03, "0": 1.73, "-1": 3.16}, "formation_energy_with_fermi_level_in_mid_gap_eV": 1.2, "growth_for_these_energies": {"favours_the_defect": "most", "chemical_potentials_from_elements_at_0_K_eV": {"H": -0.71}, "in_equilibrium_with": ["H₂ gas at 1000 K and 1 bar"]}, "capture_of_a_carrier": {"charge_before": -1, "captures": "hole", "zero_phonon_line_eV": 1.44, "relaxation_energy_eV": 0.28, "mean_phonon_energy_meV": null, "huang_rhys_factor": null, "classical_barrier_to_nonradiative_capture_eV": null, "emission_peak_if_radiative_eV": 1.16, "emission_width_at_300_K_eV": 0.31}}, "ground_state": {"method": "r²SCAN+rVV10", "program": "our DFT code", "energy_above_hull_meV_per_atom": 0, "magnetic_order": "none"}, "notes_on_the_results": {"notes": ["Aligned by the mean electrostatic potential, HSE06's valence-band top lies 0.29 eV below r²SCAN+rVV10's, and its conduction-band bottom 0.22 eV above r²SCAN+rVV10's, whose gap is 1.84 eV with the supercell's settings. Unless it is said below, a deep level stays put while those edges move, so its depth changes by that edge's shift.", "The level (+1/−1) takes more than one electron at once (negative U), and there the charge 0 lies 0.13 eV higher.", "At a charge of +1, it has 1 P at 1.44 Å. At a charge of −1, it has 1 P at 1.45 Å.", "At a charge of −1 the defect can capture a hole from the valence-band top, which frees 1.44 eV. The atoms then rearrange, by 7.4 amu^½ Å in mass-weighted distance, and give 0.28 eV to phonons, so the emission peaks at 1.16 eV. An atom moves by 1.5 Å or more, so that distance is too long if a like site lies nearer. By the forces that set off that motion, the phonons' mean energy is 38 meV, and so the Huang–Rhys factor is 7.4. That makes the band 0.24 eV wide at half its height in the cold, and 0.31 eV at 300 K. The two states' parabolas cross 1.2 eV up, which is the classical barrier to capture without light. Any error in HSE06's gap passes into these energies. This capture is at the level (0/−1), 1.44 eV above the valence-band top and 0.91 eV below the conduction-band bottom. That isn't among the levels above, since the state at a charge of 0 misses being stable by 0.13 eV where it comes nearest. In that state, with one unpaired electron and 37% of the atoms' spin on two P, it has 1 P at 1.41 Å. One pair of parabolas doesn't describe so long a move, so the phonons' energy, the Huang–Rhys factor and the barrier can't be trusted. In our tests in GaN, this method's emission peaks were 0.15 to 0.9 eV too low.", "H is bonded at −1 as it is at +1, so it isn't a hydride there, and the two electrons are on the host."], "on_the_method": {"known_error": "This sort of defect wasn't checked systematically, but donors' levels deeper than 0.1 eV were 0.4 eV from measured ones on average, and anion vacancies' 0.6 eV; formation energies were 0.5 eV off for Schottky and Frenkel pairs, nearly all in halides, and a like calculation of neutral oxygen vacancies was 0.8 eV off."}}, "run_times": {"this_property": ["Our DFT code, r²SCAN single point, 2 runs (42 atoms): 10 s (12 k-points) and 19 s (48 k-points) on 16 vCPUs (AMD EPYC).", "Our DFT code, r²SCAN single point with band energies, 4 runs (42 atoms, 12 k-points): from 16 s (bands at 15 k-points) to 51 s (bands at 74 k-points) on 16 vCPUs (AMD EPYC), summing to 2.4 min.", "Our DFT code, HSE06 single point with band energies (42 atoms, 6 k-points, bands at 8 k-points): 7.3 min on 32 vCPUs (AMD EPYC).", "Our DFT code, r²SCAN single point with band energies (42 atoms, 24 k-points, bands at 4 k-points): 14 s on 16 vCPUs (AMD EPYC).", "Our DFT code, r²SCAN DFPT Γ-point phonons, permittivity and Born charges with their ground state (42 atoms, 24 k-points, further k-points of its own for the field's response): 6.0 min on 16 vCPUs (AMD EPYC).", "pydefect, finite-size charge corrections, 13 runs: 2 to 4 s each on 4 vCPUs (AMD EPYC), summing to 35 s.", "Its runs, timed or not, include those on the perfect crystal, and any on an element, but not those behind its hull of competing phases."]}}